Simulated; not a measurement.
{"formula": "Pb2HgS2I2", "space_group": "C2/m", "property": "band gap", "method": {"name": "HSE06, without phonons or spin–orbit coupling, but for the values that name the coupling", "program": "dft", "known_error": "In our tests on ten halides of Tl or Pb, HSE06 without spin–orbit coupling missed the measured gap by 0.3 eV on average, either way."}, "notes": ["HSE06's band edges were sought on its k-mesh, at points where the ground state's bands lie at or near their edges, and where its own levels pointed to a narrower gap. So a place that symmetry doesn't fix is usually taken from those bands, and is only rough.", "The change that spin–orbit coupling makes to the gap is from HSE06 made self-consistent with it.", "In our tests on five halides of Tl or Pb, HSE06's gap with the coupling was 0.4 to 1.0 eV narrower than the measured one.", "Coordinates of k are in the reciprocal axes of the conventional cell."], "values": {"band_gap_eV": 2.85, "gap_type": "indirect", "valence_top_at": "zone-boundary point k = (1, 0, 0)", "conduction_bottom_at": "near k = (0, 0.28, 0)", "least_direct_gap_eV": 2.95, "least_direct_gap_at": "near k = (0, 0.28, 0)", "band_gap_with_spin_orbit_eV": 2.42, "least_direct_gap_with_spin_orbit_eV": 2.51}, "structure": {"cell": {"a": 13.931, "b": 4.399, "c": 9.108, "beta": 126.75}, "sites": [["Pb", "4i", 0.1496, 0, 0.7348], ["Hg", "2a", 0, 0, 0], ["S", "4i", 0.1933, 0, 0.0771], ["I", "4i", 0.4298, 0, 0.6487]], "relaxed_in": "r²SCAN+rVV10", "starting_structure": "a calculated one, made by putting other elements into a structure from the Materials Project or the Crystallography Open Database and relaxing it with the learned potential PET-OMat"}, "ground_state": {"method": "r²SCAN+rVV10", "program": "dft", "energy_above_hull_meV_per_atom": 0, "band_gap_eV": 2.4, "band_gap_with_spin_orbit_eV": 2.04, "magnetic_order": "none"}, "run_times": {"this_property": ["HSE06 single point with band energies, 2 runs (7 atoms): 9 s (24 k-points, bands at 3 k-points) and 19 s (54 k-points, bands at 8 k-points) on 16 vCPUs (AMD EPYC).", "HSE06+SOC single point with band energies (7 atoms, 24 k-points, bands at 3 k-points): 2.1 min on 16 vCPUs (AMD EPYC).", "Together these used 41 vCPU-minutes."]}}